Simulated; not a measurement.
{"film": "amorphous InGaZnO₄", "gas": "CH₃OH", "bond": "In–O", "reaction": "In–O + CH₃OH → In–OCH₃ + H–O", "method": "Plane-wave PAW DFT in VASP 6.6.1, at Γ, in fixed periodic cells with one molecule and no spin. The learned potential PET-MAD, with D3(BJ), proposed paths from each bond's roomiest sides, chose the bonds that DFT repeats, and chose the optimiser's steps. r²SCAN+rVV10 converged every minimum and saddle on its own forces at 400 eV, and relaxed down both sides of each saddle. Vibrations, and the energies that an outcome or a doubt quotes, are also at those settings. The other energies are single points at those structures, at 600 eV and with harder PAW datasets for most non-metals, in r²SCAN+rVV10, r²SCAN, rev-vdW-DF2 and PBE0-D3(BJ), of which the last three may prefer other structures. The top and the products were also tried as a triplet and with opposed spins, in r²SCAN+rVV10.", "cells": "The film is modelled by 6 periodic cells, with no surface, which were chosen from 8 for a low energy and a wide gap. First the learned potential PET-MAD-S 1.6 quenched them from the melt at a median of about 60 K/ps, with springs to keep hot anions from pairing. r²SCAN, in an earlier build of our DFT code, then aged each by keeping whichever of over 100 local disturbances lowered it, and r²SCAN+rVV10 relaxed it to zero stress. This record uses 3 of them, with their atoms relaxed again in VASP.", "atoms_in_a_cell": {"Ga": 15, "In": 15, "O": 60, "Zn": 15}, "check_against_measurements": "These reactions missed our check against the literature, which is thin, and covers only H₂O and H₂ at Si–O, Ge–O, Si–Si and Si–N. With zero-point energies, r²SCAN+rVV10's lowest energies of reaction were 0.5 to 1.6 eV under four measured enthalpies, in silica, a sodium silicate and amorphous silicon, with one sign right. That mean error of 1.1 eV, or 530% of their size, misses both our first mark of 35% and the looser 0.3 eV that replaced it. Looking afterwards, we found each measured value between our lowest and typical ones, so these quickly made cells' most strained bonds are probably weaker than those that such measurements see. Only two of three measured orders were right, as H₂ came out harder to free from silicon than from its nitride. Two barriers met their mark of 25% on average, which says little: H₂'s release from silicon was 36% too high, and SiO₂'s typical barrier for H₂O matched a value that a model only extrapolates from the growth of cracks.", "known_errors": "In 14 such reactions of small molecules, all four functionals put the top too low against CCSD(T), by 0.16 to 0.23 eV on average (12 to 18%). So their agreement doesn't bound the error, and a rate may be 10³ to 10⁴ times too high at 25 °C, though tunnelling would raise the true one. Their energies of reaction were 0.03 to 0.05 eV off (4 to 8%). At 26 bonds in films, none of them a sulphide or selenide, our second DFT code agreed in r²SCAN+rVV10 to about 0.01 eV (1 to 2%). So did a 2×2×2 mesh, but for In₂O₃ and silicon's Si–Si, where it was 0.05 to 0.08 eV higher (3 to 13%). The search can miss the molecule's lowest pose near a bond, which leaves a barrier too low. The rest is by the learned potential. In a cell twice as wide, tops moved by 0.05 eV on average (3%) and products by 0.08 eV (13%), mostly down. The choice of random bonds leaves a typical value unsure by about 0.2 eV (11% of a top, and 27% of an energy of reaction), and a lowest value depends on these cells' few most strained bonds. The search is less sure in a film with a metal. In three of six such cases, twice the effort found a top or products 0.3 to 0.4 eV lower (about half the lowest values' mean size). It moved medians by up to 0.4 eV (45% of their mean size) for H₂O, and by up to 1.9 eV (160%) for HBr in Al₂O₃, so a large molecule's typical values in a dense film mean little.", "definitions": "The molecule H–Y splits across one of the film's bonds M–X, to give M–Y and X–H. Here M is In, X is O, and Y is the molecule's O. At a metal, Y usually ends among several cations, of which M is only one and needn't be the nearest, so a film's different bonds can give much the same products. Energies over the free gas include the strain of making room in a cell of fixed volume, which a surface would spare, and which can outweigh the bonds' own energies in a dense film or for a large molecule. The molecule reacts alone, inside the film. A second molecule, a surface, a charge or a radical can lower the barrier greatly. Other reactions, as where H goes to an atom that isn't bonded to M, weren't searched, and may be easier or end lower. These products too may lie lower once they have moved further apart. The top is the path's highest saddle, and the barrier counts from the lowest minimum found before it, which is usually the intact molecule near the bond or bound to M. Its way through the film to that minimum isn't included, and may be the slower step. The potential also proposed other forms of the molecule and of the products near the path's two ends, and the ways between those and the path weren't followed. The energy of reaction is that of the products' lowest form found. Where the film relaxed lower once the gas was taken away, energies count from that. Rates are for one bond, by harmonic transition-state theory, with no tunnelling or back reaction. Only the molecule, M, X and X's own H vibrate, none more softly than 60 cm⁻¹. A prefactor goes with the barrier as given, and so holds the zero-point term. The rate at 1 bar is the rate once there times the chance that a molecule is there, in equilibrium with an ideal gas, and free energies have each gas at 1 bar. The film needn't last at these temperatures.", "search": "The cells have 242 such bonds. The potential searched 24 at random, and 24 more whose tops or products were their cell's lowest in a quicker look at the rest. At the random ones it found the molecule falling apart once it was put there at 9, the molecule splitting at another bond first at 8, products that didn't last at 3, a saddle at 3 and no path at 1. Those counts aren't DFT's. At each bond with a barrier the potential then tried eight more poses of the intact molecule, and any in which the film had moved far or settled was passed over. DFT relaxed the lowest if it looked likely to add at least 0.08 eV and a tenth to the barrier, beyond any lasting change of the film at the path's start. ", "summary_eV": {"the lowest top over the free gas": {"r²SCAN+rVV10": 0.77, "r²SCAN": 1.34, "rev-vdW-DF2": 1.15, "PBE0-D3(BJ)": 0.94, "note": "Of the 6 bonds studied, the molecule falls apart from a start with the bond already open at 1. The lowest start from which it falls apart lies about 3.7 eV over the free gas, in r²SCAN+rVV10. By the potential, the molecule splits at another bond first at 8 of 24 random bonds, so it may have easier ways to react. M and X stay bonded."}, "the barrier at the bond with the lowest top": {"r²SCAN+rVV10": 0.41, "r²SCAN": 0.41, "rev-vdW-DF2": 0.38, "PBE0-D3(BJ)": 0.45, "note": "Of the 6 bonds studied, the molecule falls apart from a start with the bond already open at 1. By the potential, the molecule splits at another bond first at 8 of 24 random bonds, so it may have easier ways to react. M and X stay bonded."}, "the lowest energy of reaction": {"r²SCAN+rVV10": 0.02, "r²SCAN": 0.57, "rev-vdW-DF2": 0.58, "PBE0-D3(BJ)": 0.12, "note": "M and X stay bonded."}, "a typical top over the free gas": {"r²SCAN+rVV10": 3.33, "r²SCAN": 3.9, "rev-vdW-DF2": 3.77, "PBE0-D3(BJ)": 3.54, "note": "It's over 2 bonds. The potential found a path of this reaction's own at only 12 of 24 random bonds. Of the 3 typical bonds studied, the molecule falls apart from a start with the bond already open at 1. M and X stay bonded at 2 of them. A doubt at one of them: With the gas taken from the path's start, the film relaxes to a form 0.34 eV over its first, so energies over the bare film may be too high by as much, and the barrier off by as much. The path's stretches weren't all joined by saddles' own descents, so it may have a further hump. A doubt at one of them: With the gas taken from the path's start, the film relaxes to a form 2.81 eV over its first, so energies over the bare film may be too high by as much, and the barrier off by as much."}, "a typical barrier": {"note": "None is given at a metal, where it would mostly measure dragging a bound molecule from another cation to a crowded bond."}, "a typical energy of reaction": {"r²SCAN+rVV10": 2.12, "r²SCAN": 2.68, "rev-vdW-DF2": 2.7, "PBE0-D3(BJ)": 2.23, "note": "It's over 3 bonds. The potential found a path of this reaction's own at only 12 of 24 random bonds. M and X stay bonded at 2 of them. A doubt at one of them: With the gas taken from the path's start, the film relaxes to a form 0.34 eV over its first, so energies over the bare film may be too high by as much, and the barrier off by as much. A doubt at one of them: With the gas taken from the path's start, the film relaxes to a form 2.81 eV over its first, so energies over the bare film may be too high by as much, and the barrier off by as much."}}, "methods_agree_on": {"the sign of the lowest energy of reaction": true, "the sign of a typical energy of reaction": true, "the order of the bonds' tops": true, "the order of their energies of reaction": false}, "bonds": [{"cell": 1, "atoms_M_and_X": [16, 84], "chosen_for": "being typical", "outcome": "With the bond already open, the molecule falls apart. It was let go from a structure that the potential had relaxed with the molecule held together, which is no minimum, and which r²SCAN+rVV10 at 400 eV puts about 3.7 eV over the free gas. The products' lowest form is 0.53 eV under the path's own end.", "over_the_free_gas_and_the_bare_film_eV": {"products": {"r²SCAN+rVV10": 1.92, "r²SCAN": 2.45, "rev-vdW-DF2": 2.67, "PBE0-D3(BJ)": 1.88}}, "r²SCAN+rVV10": {"zero-point_energies_to_add_eV": {"products": 0.13}, "bare_film": {"M's_neighbours_Å": "O 2.07, O 2.15, O 2.18, O 2.24, O 2.24, O 2.26", "X's_neighbours_Å": "Zn 1.94, Zn 1.98, In 2.18, In 2.26", "angles_at_X_from_M_degrees": [90, 99, 132], "distances_Å": {"M–X": 2.26}, "Bader_charges": {"M": 1.92, "X": -1.27}, "gap_at_Γ_eV": {"r²SCAN+rVV10": 1.49, "PBE0-D3(BJ)": 3.42}}, "products": {"distances_Å": {"M–X": 3.96, "M–Y": 2.18, "Y–H": 2.68, "X–H": 0.99}, "Bader_charges": {"M": 1.94, "X": -1.28, "Y": -1.25, "H": 0.64}, "Y's_neighbours_Å": "C 1.41, In 2.14, In 2.18", "other_bonds_changed": {"made": {"In–O": 1, "In–O(Y)": 1, "O–Zn": 4, "O(X)–Zn": 1}, "parted": {"Ga–O": 3, "In–O": 1, "O–Zn": 4, "O(X)–Zn": 1}}, "gap_at_Γ_eV": {"r²SCAN+rVV10": 1.59, "PBE0-D3(BJ)": 3.53}}, "atoms_about_M_in_the_products_Å": "In(M) 0.00 0.00 0.00; O -1.96 0.47 0.72; O 0.54 -0.01 -2.08; O -0.77 -1.99 0.28; O(Y) 0.15 2.15 -0.32; O 0.58 0.00 2.12; O 2.27 0.35 0.09; Ga -2.48 -1.33 0.46; In 2.25 -1.18 1.50; C -0.93 2.97 0.08; H -1.88 2.62 -0.32; Zn 0.51 1.85 2.66; In 0.45 2.15 -2.44; H -0.94 3.04 1.18; In 2.86 2.39 0.22; O 2.56 2.25 -1.97; O(X) 1.48 3.26 1.71; H -0.79 4.01 -0.22; H(H) 0.95 4.03 1.40; O 0.20 4.18 -2.35; O 3.95 2.10 2.19; O 1.70 2.29 4.16; Zn 1.19 5.09 -0.87; O 2.97 4.41 -0.33; Zn 2.89 3.47 3.17; O 0.31 5.63 0.79; O 1.50 5.35 3.61; In 1.86 6.56 1.84", "rates": {"25 °C": {"free_energy_of_reaction_eV": 2.64}, "400 °C": {"free_energy_of_reaction_eV": 3.42}, "900 °C": {"free_energy_of_reaction_eV": 4.42}}}}, {"cell": 2, "atoms_M_and_X": [28, 87], "chosen_for": "being typical", "outcome": "The path has 2 saddles. On the way H rests on another atom than X. The barrier counts from another minimum of the molecule's, which lies 0.17 eV over the path's start. The molecule rests on another atom than M, and the barrier includes its move from there, where it may split more easily. M and X stay bonded in the products.", "over_the_free_gas_and_the_bare_film_eV": {"top": {"r²SCAN+rVV10": 3.16, "r²SCAN": 3.73, "rev-vdW-DF2": 3.64, "PBE0-D3(BJ)": 3.36}, "products": {"r²SCAN+rVV10": 2.49, "r²SCAN": 3.07, "rev-vdW-DF2": 3.0, "PBE0-D3(BJ)": 2.7}}, "r²SCAN+rVV10": {"zero-point_energies_to_add_eV": {"before the top": 0.11, "top": 0.02, "products": 0.1}, "top's_imaginary_wavenumber_with_the_rest_of_the_film_held_per_cm": 675, "each_step's_start,_saddle_and_end_over_the_path's_start,_at_the_search's_settings,_eV": [[0.34, 1.03, 0.83], [0.83, 1.08, 0.42]], "bare_film": {"M's_neighbours_Å": "O 2.09, O 2.15, O 2.15, O 2.18, O 2.18", "X's_neighbours_Å": "Ga 1.90, Zn 2.15, In 2.18, Ga 2.23", "angles_at_X_from_M_degrees": [99, 112, 138], "distances_Å": {"M–X": 2.18}, "Bader_charges": {"M": 1.89, "X": -1.3}, "gap_at_Γ_eV": {"r²SCAN+rVV10": 1.32, "PBE0-D3(BJ)": 3.24}}, "before the top": {"distances_Å": {"M–X": 2.13, "M–Y": 4.6, "Y–H": 1.04, "X–H": 5.06}, "Bader_charges": {"M": 1.9, "X": -1.29, "Y": -1.26, "H": 0.65}, "Y's_neighbours_Å": "H 1.04, C 1.41, Ga 2.27, In 2.49", "other_bonds_changed": {"made": {"Ga–O": 1, "In–O": 4, "O–Zn": 1}, "parted": {"In–O": 3, "O–Zn": 2}}, "gap_at_Γ_eV": {"r²SCAN+rVV10": 1.43, "PBE0-D3(BJ)": 3.32}}, "top": {"distances_Å": {"M–X": 2.42, "M–Y": 2.37, "Y–H": 2.65, "X–H": 1.18}, "Bader_charges": {"M": 1.95, "X": -1.32, "Y": -1.23, "H": 0.61}, "other_bonds_changed": {"made": {"Ga–O(X)": 1, "In–O": 3, "In(M)–O": 1, "O–Zn": 4, "Zn–O(Y)": 1}, "parted": {"Ga–O(X)": 1, "In–O": 4, "In(M)–O": 1, "O–Zn": 5, "O(X)–Zn": 1}}, "gap_at_Γ_eV": {"r²SCAN+rVV10": 1.46, "PBE0-D3(BJ)": 3.39}}, "products": {"distances_Å": {"M–X": 2.25, "M–Y": 2.39, "Y–H": 3.31, "X–H": 1.06}, "Bader_charges": {"M": 1.96, "X": -1.33, "Y": -1.23, "H": 0.64}, "Y's_neighbours_Å": "C 1.42, Zn 2.03, Ga 2.11, In 2.39", "other_bonds_changed": {"made": {"Ga–O(Y)": 1, "Ga–O(X)": 1, "In–O": 3, "In(M)–O": 1, "O–Zn": 4, "Zn–O(Y)": 1}, "parted": {"Ga–O(X)": 1, "In–O": 4, "In(M)–O": 1, "O–Zn": 5, "O(X)–Zn": 1}}, "gap_at_Γ_eV": {"r²SCAN+rVV10": 1.28, "PBE0-D3(BJ)": 3.15}}, "rates": {"25 °C": {"log10_prefactor_per_s": 14.2, "log10_rate_at_1_bar_per_s": -50.8, "its_range_over_the_methods": [-60.6, -50.8], "free_energy_of_reaction_eV": 3.18}, "400 °C": {"log10_prefactor_per_s": 13.5, "log10_rate_at_1_bar_per_s": -21.2, "its_range_over_the_methods": [-25.5, -21.2], "free_energy_of_reaction_eV": 3.99}, "900 °C": {"log10_prefactor_per_s": 13.4, "log10_rate_at_1_bar_per_s": -10.9, "its_range_over_the_methods": [-13.4, -10.9], "free_energy_of_reaction_eV": 5.03}}}, "doubts": ["Some of these results are doubtful; see the notes after them."], "notes_on_the_results": {"doubts": ["With the gas taken from the path's start, the film relaxes to a form 0.34 eV over its first, so energies over the bare film may be too high by as much, and the barrier off by as much.", "The path's stretches weren't all joined by saddles' own descents, so it may have a further hump."]}}, {"cell": 3, "atoms_M_and_X": [17, 75], "chosen_for": "a low top", "outcome": "The path has one saddle. The molecule rests on another atom than M, and the barrier includes its move from there, where it may split more easily. With the rest of the film held, the reacting atoms have no unstable vibration at the top, so their softest stands in for it, and any rate is rougher. The products' lowest form is 0.55 eV under the path's own end. M and X stay bonded in the products.", "over_the_free_gas_and_the_bare_film_eV": {"before the top": {"r²SCAN+rVV10": 0.37, "r²SCAN": 0.93, "rev-vdW-DF2": 0.82, "PBE0-D3(BJ)": 0.47}, "top": {"r²SCAN+rVV10": 1.06, "r²SCAN": 1.62, "rev-vdW-DF2": 1.5, "PBE0-D3(BJ)": 1.22}, "products": {"r²SCAN+rVV10": 0.33, "r²SCAN": 0.91, "rev-vdW-DF2": 0.7, "PBE0-D3(BJ)": 0.53}}, "barrier_eV": {"r²SCAN+rVV10": 0.69, "r²SCAN": 0.69, "rev-vdW-DF2": 0.68, "PBE0-D3(BJ)": 0.75}, "r²SCAN+rVV10": {"zero-point_energies_to_add_eV": {"before the top": 0.12, "top": 0.01, "products": 0.11}, "bare_film": {"M's_neighbours_Å": "O 2.09, O 2.12, O 2.15, O 2.20, O 2.27, O 2.31", "X's_neighbours_Å": "Zn 1.95, Zn 1.97, Ga 2.13, In 2.15", "angles_at_X_from_M_degrees": [86, 91, 157], "distances_Å": {"M–X": 2.15}, "Bader_charges": {"M": 1.95, "X": -1.3}, "gap_at_Γ_eV": {"r²SCAN+rVV10": 1.43, "PBE0-D3(BJ)": 3.34}}, "before the top": {"distances_Å": {"M–X": 2.2, "M–Y": 3.86, "Y–H": 1.01, "X–H": 2.7}, "Bader_charges": {"M": 1.94, "X": -1.3, "Y": -1.24, "H": 0.65}, "Y's_neighbours_Å": "H 1.01, C 1.42, Zn 2.07", "other_bonds_changed": {"made": {"Ga–O": 1, "Zn–O(Y)": 1}}, "gap_at_Γ_eV": {"r²SCAN+rVV10": 1.55, "PBE0-D3(BJ)": 3.47}}, "top": {"distances_Å": {"M–X": 2.43, "M–Y": 2.32, "Y–H": 1.22, "X–H": 1.17}, "Bader_charges": {"M": 1.97, "X": -1.31, "Y": -1.22, "H": 0.61}, "other_bonds_changed": {"made": {"Ga–O": 1}}, "gap_at_Γ_eV": {"r²SCAN+rVV10": 1.54, "PBE0-D3(BJ)": 3.44}}, "products": {"distances_Å": {"M–X": 2.24, "M–Y": 2.27, "Y–H": 4.16, "X–H": 1.02}, "Bader_charges": {"M": 2.0, "X": -1.31, "Y": -1.22, "H": 0.64}, "Y's_neighbours_Å": "C 1.40, Ga 2.01, In 2.27", "other_bonds_changed": {"made": {"Ga–O": 3, "Ga–O(Y)": 1}, "parted": {"Ga–O(X)": 1, "In–O": 1}}, "gap_at_Γ_eV": {"r²SCAN+rVV10": 1.51, "PBE0-D3(BJ)": 3.42}}, "rates": {"25 °C": {"log10_prefactor_per_s": 14.8, "log10_rate_once_there_per_s": 3.1, "log10_rate_at_1_bar_per_s": -15.1, "its_range_over_the_methods": [-24.5, -15.1], "free_energy_of_reaction_eV": 1.02}, "400 °C": {"log10_prefactor_per_s": 13.8, "log10_rate_once_there_per_s": 8.7, "log10_rate_at_1_bar_per_s": -5.1, "its_range_over_the_methods": [-9.3, -5.1], "free_energy_of_reaction_eV": 1.8}, "900 °C": {"log10_prefactor_per_s": 13.6, "log10_rate_once_there_per_s": 10.6, "log10_rate_at_1_bar_per_s": -1.6, "its_range_over_the_methods": [-4.0, -1.6], "free_energy_of_reaction_eV": 2.8}}}, "doubts": ["Some of these results are doubtful; see the notes after them."], "notes_on_the_results": {"doubts": ["With the gas taken from the path's start, the film relaxes to a form 0.11 eV over its first, so energies over the bare film may be too high by as much, and the barrier off by as much.", "The path's own end is only 0.20 eV under its top, so the way on to the products' lowest form may pass higher."]}}, {"cell": 3, "atoms_M_and_X": [23, 77], "chosen_for": "being typical", "outcome": "The path has one saddle. The molecule rests on another atom than M, and the barrier includes its move from there, where it may split more easily. M and X stay bonded in the products.", "over_the_free_gas_and_the_bare_film_eV": {"before the top": {"r²SCAN+rVV10": 2.53, "r²SCAN": 3.11, "rev-vdW-DF2": 2.87, "PBE0-D3(BJ)": 2.78}, "top": {"r²SCAN+rVV10": 3.5, "r²SCAN": 4.07, "rev-vdW-DF2": 3.9, "PBE0-D3(BJ)": 3.71}, "products": {"r²SCAN+rVV10": 1.95, "r²SCAN": 2.51, "rev-vdW-DF2": 2.42, "PBE0-D3(BJ)": 2.11}}, "barrier_eV": {"r²SCAN+rVV10": 0.96, "r²SCAN": 0.96, "rev-vdW-DF2": 1.03, "PBE0-D3(BJ)": 0.93}, "r²SCAN+rVV10": {"zero-point_energies_to_add_eV": {"before the top": 0.08, "top": -0.01, "products": 0.05}, "top's_imaginary_wavenumber_with_the_rest_of_the_film_held_per_cm": 750, "bare_film": {"M's_neighbours_Å": "O 2.10, O 2.16, O 2.20, O 2.20, O 2.26, O 2.57", "X's_neighbours_Å": "Ga 1.84, Zn 2.00, In 2.10", "angles_at_X_from_M_degrees": [94, 145], "distances_Å": {"M–X": 2.1}, "Bader_charges": {"M": 1.96, "X": -1.27}, "gap_at_Γ_eV": {"r²SCAN+rVV10": 1.43, "PBE0-D3(BJ)": 3.34}}, "before the top": {"distances_Å": {"M–X": 2.15, "M–Y": 3.04, "Y–H": 1.05, "X–H": 3.07}, "Bader_charges": {"M": 1.96, "X": -1.28, "Y": -1.25, "H": 0.65}, "Y's_neighbours_Å": "H 1.05, C 1.44, Ga 2.16, Ga 2.26", "other_bonds_changed": {"made": {"Ga–O(X)": 1, "Ga–O": 2, "Ga–O(Y)": 1, "In–O": 2, "O–Zn": 6}, "parted": {"Ga–O": 1, "In–O": 2, "O–Zn": 7}}, "gap_at_Γ_eV": {"r²SCAN+rVV10": 1.51, "PBE0-D3(BJ)": 3.39}}, "top": {"distances_Å": {"M–X": 2.16, "M–Y": 3.03, "Y–H": 1.14, "X–H": 1.35}, "Bader_charges": {"M": 1.97, "X": -1.29, "Y": -1.24, "H": 0.62}, "other_bonds_changed": {"made": {"Ga–O(Y)": 2, "Ga–O": 2, "In–O": 2, "O–Zn": 6}, "parted": {"Ga–O": 1, "In–O": 2, "O–Zn": 7}}, "gap_at_Γ_eV": {"r²SCAN+rVV10": 1.52, "PBE0-D3(BJ)": 3.4}}, "products": {"distances_Å": {"M–X": 2.22, "M–Y": 2.47, "Y–H": 3.47, "X–H": 1.07}, "Bader_charges": {"M": 1.98, "X": -1.32, "Y": -1.24, "H": 0.65}, "Y's_neighbours_Å": "C 1.43, Ga 1.97, Ga 2.03, In 2.47", "other_bonds_changed": {"made": {"Ga–O(Y)": 2, "Ga–O": 2, "In–O": 2, "O–Zn": 6}, "parted": {"Ga–O": 1, "In–O": 2, "In(M)–O": 1, "O–Zn": 7}}, "gap_at_Γ_eV": {"r²SCAN+rVV10": 1.53, "PBE0-D3(BJ)": 3.41}}, "atoms_about_M_at_the_top_Å": "In(M) 0.00 0.00 0.00; O 0.19 -1.33 -1.56; O 0.43 1.54 1.33; O(X) -1.27 -0.83 1.54; O 1.91 0.59 -1.03; O -1.02 1.51 -1.35; H(H) -0.63 -1.92 1.06; O 1.76 -0.87 1.31; O(Y) 0.04 -2.84 1.07; Zn -1.06 1.37 2.60; H -0.37 -3.44 -0.86; C 0.27 -3.74 -0.03; Ga 1.76 -2.48 2.21; H 1.29 -3.63 -0.38; Ga -2.77 -0.80 2.64; O 0.41 -2.36 3.52; Ga -1.20 -3.16 2.64; O -2.55 -3.45 1.29; H 0.11 -4.77 0.31; O -2.60 -2.38 3.62; O 2.35 -4.25 1.91", "rates": {"25 °C": {"log10_prefactor_per_s": 14.2, "log10_rate_once_there_per_s": -2.1, "log10_rate_at_1_bar_per_s": -56.0, "its_range_over_the_methods": [-65.6, -56.0], "free_energy_of_reaction_eV": 2.59}, "400 °C": {"log10_prefactor_per_s": 13.6, "log10_rate_once_there_per_s": 6.4, "log10_rate_at_1_bar_per_s": -23.2, "its_range_over_the_methods": [-27.5, -23.2], "free_energy_of_reaction_eV": 3.37}, "900 °C": {"log10_prefactor_per_s": 13.5, "log10_rate_once_there_per_s": 9.3, "log10_rate_at_1_bar_per_s": -11.8, "its_range_over_the_methods": [-14.3, -11.8], "free_energy_of_reaction_eV": 4.36}}}, "doubts": ["Some of these results are doubtful; see the notes after them."], "notes_on_the_results": {"doubts": ["With the gas taken from the path's start, the film relaxes to a form 2.81 eV over its first, so energies over the bare film may be too high by as much, and the barrier off by as much."]}}, {"cell": 3, "atoms_M_and_X": [25, 73], "chosen_for": "low products", "outcome": "The path has one saddle. The barrier counts from another minimum of the molecule's, which lies 1.18 eV under the path's start. The molecule rests on another atom than M, and the barrier includes its move from there, where it may split more easily. M and X stay bonded in the products.", "over_the_free_gas_and_the_bare_film_eV": {"before the top": {"r²SCAN+rVV10": 0.37, "r²SCAN": 0.93, "rev-vdW-DF2": 0.82, "PBE0-D3(BJ)": 0.46}, "top": {"r²SCAN+rVV10": 1.64, "r²SCAN": 2.2, "rev-vdW-DF2": 2.03, "PBE0-D3(BJ)": 1.79}, "products": {"r²SCAN+rVV10": 0.02, "r²SCAN": 0.57, "rev-vdW-DF2": 0.58, "PBE0-D3(BJ)": 0.12}}, "barrier_eV": {"r²SCAN+rVV10": 1.27, "r²SCAN": 1.28, "rev-vdW-DF2": 1.21, "PBE0-D3(BJ)": 1.33}, "r²SCAN+rVV10": {"zero-point_energies_to_add_eV": {"before the top": 0.13, "top": 0.06, "products": 0.11}, "top's_imaginary_wavenumber_with_the_rest_of_the_film_held_per_cm": 117, "bare_film": {"M's_neighbours_Å": "O 2.07, O 2.12, O 2.13, O 2.22, O 2.27", "X's_neighbours_Å": "Zn 1.95, Ga 1.98, In 2.07, Ga 2.26", "angles_at_X_from_M_degrees": [93, 117, 129], "distances_Å": {"M–X": 2.07}, "Bader_charges": {"M": 1.9, "X": -1.28}, "gap_at_Γ_eV": {"r²SCAN+rVV10": 1.43, "PBE0-D3(BJ)": 3.34}}, "before the top": {"distances_Å": {"M–X": 2.11, "M–Y": 4.61, "Y–H": 1.01, "X–H": 5.02}, "Bader_charges": {"M": 1.9, "X": -1.28, "Y": -1.24, "H": 0.66}, "Y's_neighbours_Å": "H 1.01, C 1.42, Zn 2.07", "other_bonds_changed": {"made": {"Ga–O": 1, "Zn–O(Y)": 1}}, "gap_at_Γ_eV": {"r²SCAN+rVV10": 1.56, "PBE0-D3(BJ)": 3.48}}, "top": {"distances_Å": {"M–X": 2.11, "M–Y": 2.45, "Y–H": 1.05, "X–H": 1.5}, "Bader_charges": {"M": 1.91, "X": -1.29, "Y": -1.26, "H": 0.64}, "other_bonds_changed": {"made": {"Ga–O": 1, "Ga–O(Y)": 1, "Ga–O(X)": 1}, "parted": {"Ga–O(X)": 1}}, "gap_at_Γ_eV": {"r²SCAN+rVV10": 1.48, "PBE0-D3(BJ)": 3.38}}, "products": {"distances_Å": {"M–X": 2.24, "M–Y": 2.21, "Y–H": 3.32, "X–H": 1.0}, "Bader_charges": {"M": 1.95, "X": -1.33, "Y": -1.25, "H": 0.66}, "Y's_neighbours_Å": "C 1.40, Ga 2.09, Ga 2.13, In 2.21", "other_bonds_changed": {"made": {"Ga–O": 1, "Ga–O(Y)": 2}}, "gap_at_Γ_eV": {"r²SCAN+rVV10": 1.5, "PBE0-D3(BJ)": 3.41}}, "rates": {"25 °C": {"log10_prefactor_per_s": 13.8, "log10_rate_once_there_per_s": -7.7, "log10_rate_at_1_bar_per_s": -25.9, "its_range_over_the_methods": [-35.4, -25.9], "free_energy_of_reaction_eV": 0.71}, "400 °C": {"log10_prefactor_per_s": 13.3, "log10_rate_once_there_per_s": 3.8, "log10_rate_at_1_bar_per_s": -10.0, "its_range_over_the_methods": [-14.2, -10.0], "free_energy_of_reaction_eV": 1.5}, "900 °C": {"log10_prefactor_per_s": 13.2, "log10_rate_once_there_per_s": 7.8, "log10_rate_at_1_bar_per_s": -4.4, "its_range_over_the_methods": [-6.8, -4.4], "free_energy_of_reaction_eV": 2.5}}}}, {"cell": 3, "atoms_M_and_X": [29, 66], "chosen_for": "a low top", "outcome": "The path has one saddle. The barrier counts from another minimum of the molecule's, which lies 0.29 eV under the path's start. The molecule rests on another atom than M, and the barrier includes its move from there, where it may split more easily. With the rest of the film held, the reacting atoms have no unstable vibration at the top, so their softest stands in for it, and any rate is rougher. M and X stay bonded in the products.", "over_the_free_gas_and_the_bare_film_eV": {"before the top": {"r²SCAN+rVV10": 0.36, "r²SCAN": 0.92, "rev-vdW-DF2": 0.78, "PBE0-D3(BJ)": 0.49}, "top": {"r²SCAN+rVV10": 0.77, "r²SCAN": 1.34, "rev-vdW-DF2": 1.15, "PBE0-D3(BJ)": 0.94}, "products": {"r²SCAN+rVV10": 0.68, "r²SCAN": 1.24, "rev-vdW-DF2": 1.08, "PBE0-D3(BJ)": 0.83}}, "barrier_eV": {"r²SCAN+rVV10": 0.41, "r²SCAN": 0.41, "rev-vdW-DF2": 0.38, "PBE0-D3(BJ)": 0.45}, "r²SCAN+rVV10": {"zero-point_energies_to_add_eV": {"before the top": 0.12, "top": 0.04, "products": 0.11}, "bare_film": {"M's_neighbours_Å": "O 2.08, O 2.14, O 2.17, O 2.17, O 2.19, O 2.37", "X's_neighbours_Å": "Ga 2.01, Ga 2.06, In 2.08, In 2.12", "angles_at_X_from_M_degrees": [104, 122, 131], "distances_Å": {"M–X": 2.08}, "Bader_charges": {"M": 1.97, "X": -1.29}, "gap_at_Γ_eV": {"r²SCAN+rVV10": 1.43, "PBE0-D3(BJ)": 3.34}}, "before the top": {"distances_Å": {"M–X": 2.11, "M–Y": 3.83, "Y–H": 1.01, "X–H": 3.31}, "Bader_charges": {"M": 1.96, "X": -1.29, "Y": -1.22, "H": 0.65}, "Y's_neighbours_Å": "H 1.01, C 1.42, Zn 2.09", "other_bonds_changed": {"made": {"Zn–O(Y)": 1}}, "gap_at_Γ_eV": {"r²SCAN+rVV10": 1.54, "PBE0-D3(BJ)": 3.46}}, "top": {"distances_Å": {"M–X": 2.2, "M–Y": 2.57, "Y–H": 1.34, "X–H": 1.09}, "Bader_charges": {"M": 1.98, "X": -1.34, "Y": -1.24, "H": 0.63}, "other_bonds_changed": {"made": {"Ga–O(Y)": 1}}, "gap_at_Γ_eV": {"r²SCAN+rVV10": 1.49, "PBE0-D3(BJ)": 3.39}}, "products": {"distances_Å": {"M–X": 2.16, "M–Y": 2.56, "Y–H": 2.14, "X–H": 0.99}, "Bader_charges": {"M": 1.99, "X": -1.31, "Y": -1.25, "H": 0.62}, "Y's_neighbours_Å": "C 1.41, Ga 2.07, Ga 2.14, In 2.56", "other_bonds_changed": {"made": {"Ga–O(Y)": 2}}, "gap_at_Γ_eV": {"r²SCAN+rVV10": 1.48, "PBE0-D3(BJ)": 3.37}}, "atoms_about_M_at_the_top_Å": "In(M) 0.00 0.00 0.00; O -1.25 0.81 -1.46; O 1.21 -1.41 1.02; O -1.81 -0.77 0.92; O(X) 1.42 1.66 -0.23; H(H) 1.72 1.01 -1.05; O -0.46 -1.61 -1.51; O 0.02 1.29 1.93; O(Y) 1.64 0.05 -1.98; H 0.48 1.62 -2.73; C 0.98 0.70 -3.04; Ga 0.75 2.94 1.46; H 0.17 0.06 -3.41; Ga 0.90 -2.54 -2.37; O 3.71 0.00 -0.39; Ga 3.48 1.64 0.67; In 1.65 3.52 -1.44; Ga 3.54 -0.71 -2.15; O 2.74 -2.42 -2.13; H 1.69 0.92 -3.81; O 2.56 2.95 1.83; O 0.48 4.29 0.20; O 3.66 2.76 -0.90; O 3.82 0.41 -3.64", "rates": {"25 °C": {"log10_prefactor_per_s": 13.8, "log10_rate_once_there_per_s": 6.8, "log10_rate_at_1_bar_per_s": -10.9, "its_range_over_the_methods": [-20.4, -10.9], "free_energy_of_reaction_eV": 1.36}, "400 °C": {"log10_prefactor_per_s": 13.1, "log10_rate_once_there_per_s": 10.0, "log10_rate_at_1_bar_per_s": -3.4, "its_range_over_the_methods": [-7.7, -3.4], "free_energy_of_reaction_eV": 2.12}, "900 °C": {"log10_prefactor_per_s": 12.9, "log10_rate_once_there_per_s": 11.2, "log10_rate_at_1_bar_per_s": -0.7, "its_range_over_the_methods": [-3.1, -0.7], "free_energy_of_reaction_eV": 3.09}}}}], "run_times": ["r²SCAN+rVV10 relaxation of the film alone, in VASP, 3 runs (105 atoms): 842 to 3,823 s each on 16 vCPUs (AMD EPYC).", "a search for the reaction's paths with the learned potential PET-MAD and D3(BJ), 3 runs (111 atoms): 4,936 to 7,232 s each on 8 vCPUs (AMD EPYC).", "r²SCAN+rVV10 search for the saddle and its two sides, in VASP, with the learned potential PET-MAD choosing the steps, 7 runs (111 atoms): 2,442 to 17,394 s each on 16 vCPUs (AMD EPYC, Intel Xeon).", "r²SCAN+rVV10 relaxation of the products, in VASP, with the learned potential PET-MAD choosing the steps, 6 runs (111 atoms): 548 to 1,658 s each on 16 vCPUs (AMD EPYC, Intel Xeon).", "r²SCAN+rVV10 relaxation of the film once the gas is taken out, in VASP, with the learned potential PET-MAD choosing the steps, 7 runs (105 atoms): 632 to 4,624 s each on 16 vCPUs (AMD EPYC).", "a search for the molecule's other poses with the learned potential PET-MAD and D3(BJ), 5 runs (111 atoms): 72 to 122 s each on 4 vCPUs (AMD EPYC).", "r²SCAN+rVV10 relaxation of the intact molecule, in VASP, with the learned potential PET-MAD choosing the steps (111 atoms): 314 s on 16 vCPUs (AMD EPYC).", "single points in r²SCAN+rVV10, then rev-vdW-DF2, then r²SCAN, then PBE0-D3(BJ), in VASP, 20 runs (6 to 111 atoms): 226 to 17,807 s each on 16 vCPUs (AMD EPYC, Intel Xeon).", "r²SCAN+rVV10 vibrations of the reacting atoms, by finite differences, in VASP, 22 runs (105 to 111 atoms): 1,809 to 8,254 s each on 16 vCPUs (AMD EPYC, Intel Xeon).", "r²SCAN+rVV10 single points with no spin, opposed spins and as a triplet, in VASP, 11 runs (111 atoms): 2,631 to 6,776 s each on 16 vCPUs (AMD EPYC, Intel Xeon).", "r²SCAN+rVV10 relaxation and vibrations of the free gas, in VASP (6 atoms): 964 s on 16 vCPUs (AMD EPYC)."]}